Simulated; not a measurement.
{"formula": "Ba2Mg(BO3)2", "space_group": "R-3m", "property": "band gap", "method": {"name": "HSE06, without phonons or spin–orbit coupling, but for the values that name the coupling", "program": "dft"}, "structure": {"cell": {"a": 5.352, "c": 16.565}, "sites": [["Ba", "6c", 0, 0, 0.2238], ["Mg", "3a", 0, 0, 0], ["B", "6c", 0, 0, 0.4101], ["O", "18h", 0.1495, 0.8505, 0.5908]], "relaxed_in": "r²SCAN", "starting_structure": "a measured one from the Crystallography Open Database"}, "values": {"band_gap_eV": 6.61, "gap_type": "direct", "valence_top_at": "Γ", "conduction_bottom_at": "Γ", "least_direct_gap_eV": 6.61, "band_gap_with_spin_orbit_eV": 6.61}, "ground_state": {"method": "r²SCAN", "program": "dft", "energy_above_hull_meV_per_atom": 0, "band_gap_eV": 5.6, "magnetic_order": "none"}, "notes_on_the_results": {"notes": ["Spin–orbit coupling doesn't change the gap in r²SCAN on this structure, and so is taken not to change HSE06's."], "on_the_method": {"known_error": "In our tests on 19 crystals other than halides to which it gave over 6 eV, HSE06 missed the measured gap, mostly an edge of absorption, by 0.65 eV on average, and was usually too narrow."}}, "run_times": {"this_property": ["HSE06 single point with band energies (11 atoms, 50 k-points, bands at 1 k-point): 14 s on 16 vCPUs (AMD EPYC).", "r²SCAN+SOC single point with band energies (11 atoms, 108 k-points, with a search for the band edges): 38 s on 16 vCPUs (AMD EPYC).", "Together these used 14 vCPU-minutes.", "Of these, the runs added for a study of the band edges with spin–orbit coupling used 10 vCPU-minutes."]}}